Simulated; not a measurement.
{"property": "core-level binding energies and their shifts (XPS)", "surface": "amorphous Si₃N₄ with 4.3 NH₂ and 4.3 NH per nm²", "species": "Hf(OMe)4 (tetramethoxohafnium), adsorbed whole. Its Hf is bonded to 2 N of the surface; 1 of its O is bonded to 1 Si of the surface. It accepts 2 hydrogen bonds.", "structure_from": "r²SCAN+rVV10 in our DFT code relaxed it, after a search with a learned potential. It's the lowest structure found in which the adsorbate stays whole, and its reactions, which may lead lower, weren't searched for. In that functional it lies at -2.27 eV from the clean slab and the free adsorbate.", "series": ["Core levels after adsorption of compounds of Hf on amorphous Si₃N₄ with 4.3 NH₂ and 4.3 NH per nm², changing the ligands"], "slab": "The slab was cut from a glass that learned NEP potentials quenched from the melt, and that r²SCAN+rVV10 relaxed to zero stress. Its lower part is held, and the cut bonds there are capped with H. The learned PET-MAD-S 1.6 annealed both the glass and the slab's top, and r²SCAN+rVV10 then chose among several forms. Here its cell has 31 Si, 46 N, 40 H, Hf, 4 C and 4 O in all, on 1.16 nm², which makes 0.86 of the added species per nm². This is one patch of 1.2 nm² of one glass, whose sites differ from each other and from other patches'. Its top has tetrahedra that share an edge, which may be unusually reactive. The clean face is metastable, as a rearranged form of a slab of 105 atoms lies about 2.9 eV lower in r²SCAN+rVV10.", "definition": "A binding energy is the energy that takes one electron out of that atom's core shell, with the other electrons relaxed and the nuclei held, as in the main line of an X-ray photoelectron spectrum (XPS). It counts from the clean face's vacuum level, with the substrate's own lines held where they are on the clean face, as spectra are aligned in practice. A measured spectrum counts from the sample's Fermi level, and so lies several eV lower, so it's the distances between the lines here, the substrate's included, that compare with one. A shift is this line less the other, so that a positive one is a higher binding energy. Its initial-state part is the change in the depth of the shell's Kohn–Sham level without a hole, and its final-state part is the rest, which is negative where the hole is better screened. Satellites, multiplets and vibrations are left out.", "method": "Plane-wave PAW DFT in VASP 6.6.1, in r²SCAN, HSE06 and PBEsol, all on that one structure, with a cutoff of 450 eV, real-space projectors, Gaussian smearing of 0.05 eV, the Γ point, and the Coulomb kernel cut off across the vacuum. The PAW files are Si_GW, N_GW, H, Hf_sv_GW, C and O. Each energy is the difference of two self-consistent total energies, with and without the hole (ΔSCF). The hole is spherical and has no spin, and the rest of the core is frozen. The runs have no spin. The electron leaves the slab. Our own classical correction turns the thin slab, with a hole in every cell, into a thick solid with one hole. It treats the hole as a charge in a layered dielectric (after Komsa and Pasquarello, Phys. Rev. Lett. 110, 095505, 2013), whose permittivity is the slab's own answer to a field in r²SCAN. With a hole the bands' fillings are held, with few or no empty bands, so VASP's warnings of too few bands and of their order are expected. The energy is minimised until a step gains under 3 meV, or for at most 16 steps (twice, if those still gain over 30), in PBEsol from the ground state's orbitals, and then in each other functional from the last one's. That aims at the state which grows out of the ground state, though where the hole pulls an empty level down, electrons can drift into it. Charges are Bader's, from critic2, and count the hole's own. They're only a rough guide to a shift, since a hole makes its atom's basin swell, and the border between two atoms of one element moves easily. So a species' gain of Bader electrons overstates what the hole draws from the slab, most of all where its atom is bonded to the surface. A bond here is a distance within about 0.4 Å of the sum of two covalent radii.", "scale": "The calculation gives only differences, so each functional is made to match one measured line of each element, which no shift depends on: Hf 4f7/2 at 14.2 eV from the Fermi level in hafnium (as given by the X-Ray Data Booklet), with HSE06 made to match r²SCAN on HfCl4 gas instead; O 1s at 539.9 eV in H2O gas (as given by Ozaki et al., 2016); C 1s at 290.84 eV in CH4 gas (as given by Wang and Chong, 2025); Si 2p3/2 at 107.1 eV in SiH4 gas (our estimate from the 107.3 eV that Ozaki et al., 2016 give for Si 2p, which we take for the doublet's centre); N 1s at 405.52 eV in NH3 gas (as given by Jana and Herbert, 2023). ", "known_errors": "Our lab check was on OH, water and small molecules on oxides, half of them on TiO₂. r²SCAN missed 14 measured shifts between two lines of one element in one sample by 0.30 eV on average, or 11% of their mean size (HSE06 by 0.31 eV and PBEsol by 0.29 eV), and by 1.1 at most, and had the right sign in 14 of the 14 of 0.2 eV or more. It missed 4 distances between lines of unlike elements by 0.34 eV on average, or 0.16% (HSE06 by 0.26 eV and PBEsol by 0.53 eV), and by 0.5 at most. That met our own marks. It had no case like this one, with such a species on this sort of substrate, so these values' errors may be larger. A transition metal's own line in a compound is less sure: r²SCAN missed 6 measured shifts of Ti, Cr, Fe and Co between gases by 0.45 eV on average, or 18% (HSE06 by 0.30 eV). The scale of Hf is set in a metallic crystal, and carries over to other materials less well. On such scales r²SCAN's binding energies of gases were off from measurements by -0.1 to +0.1 eV for Sn, -1.2 to -0.3 eV for Ti, -1.1 to -0.3 eV for Cr, +0.3 to +0.4 eV for Fe and +0.2 to +0.9 eV for Co (at most 0.3%), and no other element was tested. A distance between such a line and another element's has that error too, and shifts between like compounds should be surer. On the molecules by which we chose the PAW files, r²SCAN's shifts differed on average from those of all-electron PySCF, whose whole core relaxes, by 0.04 eV for Hf (2%; 3 molecules; 0.25 eV in the final-state part alone), 0.03 eV for O (2%; 8 molecules; 0.05 eV in the final-state part alone), 0.05 eV for C (1%; 10 molecules; 0.03 eV in the final-state part alone), 0.18 eV for Si (7%; 6 molecules; 0.11 eV in the final-state part alone) and 0.04 eV for N (1%; 8 molecules; 0.02 eV in the final-state part alone). In tests on a few insulators and semiconductors, a line moved by 0.03 eV on average and 0.16 at most with the holes twice as far apart, at the same coverage (21 holes, in PBEsol); by 0.03 eV on average and 0.10 at most with a thicker slab (9 holes, in PBEsol); by 0.01 eV on average and 0.08 at most with a finer k-mesh (15 holes, in PBEsol); by 0.03 eV on average and 0.13 at most with a cutoff of 600 eV and exact projectors (9 holes, in r²SCAN). Between our thin slabs of one compound, the distance of the substrate's own lines from each other varies by up to about 0.4 eV (0.7 in SrTiO₃). No shift of a surface species from a free molecule was checked against measurements, and such a one also has the error of the face's vacuum level. The lines are for this coverage, and include the field of the species in the other cells. In three PBEsol tests outside metals, a quarter of the coverage moved a line by 0.14 to 0.37 eV, or 14 to 27% of the species' change to the vacuum level. A line also depends on its structure: bonds 0.02 Å shorter moved one molecule's Hf 4f by 0.22 eV.", "substrate": {"about": "Its own lines are of a hole on one atom near the clean slab's middle, which is only 5 Å under its outermost atoms, moved by their initial-state shifts to the mean of that element's atoms there.", "binding_energy_eV": {"Si 2p3/2": {"r²SCAN": 105.23, "HSE06": 105.27, "PBEsol": 105.11}, "N 1s": {"r²SCAN": 401.02, "HSE06": 401.07, "PBEsol": 401.17}}, "standard_deviation_of_those_atoms'_levels_in_r²SCAN_eV": {"Si": 0.29, "N": 0.36}, "electronic_permittivity_in_the_slab's_middle_in_r²SCAN": 4.1, "change_of_the_vacuum_level_from_the_clean_face's_in_r²SCAN_eV": 0.06}, "lines": [{"line": "Hf 4f7/2", "atom": "Hf1", "which_is": "Hf in Hf(OMe)4, bonded to 4 O, and to 2 N of the surface", "atoms_like_it_with_itself": 1, "bond_lengths_ang": {"O": [1.93, 1.98, 2.0, 2.22], "surface N": [2.24, 2.51]}, "height_over_the_clean_face's_outermost_heavy_atom_ang": 0.6, "binding_energy_eV": {"r²SCAN": 20.38, "HSE06": 20.4, "PBEsol": 20.01}, "shifts": [{"from": "free Hf(OMe)4's Hf bonded to 4 O", "eV": {"r²SCAN": -1.14, "HSE06": -1.15, "PBEsol": -1.19}, "initial-state_part_in_r²SCAN_eV": 0.11, "final-state_part_in_r²SCAN_eV": -1.25}], "in_r²SCAN": {"bader_charge_without_and_with_the_hole_e": [2.57, 2.68], "species'_gain_of_bader_electrons_with_the_hole": 0.31, "correction_for_the_hole's_images_already_included_eV": 2.69}}, {"line": "O 1s", "atom": "O2", "which_is": "O in Hf(OMe)4, bonded to C and Hf, and to Si of the surface", "atoms_like_it_with_itself": 1, "bond_lengths_ang": {"C": [1.41], "Hf": [2.22], "surface Si": [1.83]}, "height_over_the_clean_face's_outermost_heavy_atom_ang": -0.1, "binding_energy_eV": {"r²SCAN": 536.07, "HSE06": 536.05, "PBEsol": 536.17}, "shifts": [{"from": "free Hf(OMe)4's O bonded to C and Hf", "eV": {"r²SCAN": -0.82, "HSE06": -0.83, "PBEsol": -0.84}, "initial-state_part_in_r²SCAN_eV": 0.26, "final-state_part_in_r²SCAN_eV": -1.08}], "in_r²SCAN": {"bader_charge_without_and_with_the_hole_e": [-1.35, -0.8], "species'_gain_of_bader_electrons_with_the_hole": 0.16, "correction_for_the_hole's_images_already_included_eV": 2.58}}, {"line": "C 1s", "atom": "C3", "which_is": "C in Hf(OMe)4, bonded to 3 H and O", "atoms_like_it_with_itself": 4, "bond_lengths_ang": {"H": [1.09, 1.09, 1.1], "O": [1.41]}, "height_over_the_clean_face's_outermost_heavy_atom_ang": 0.5, "binding_energy_eV": {"r²SCAN": 290.55, "HSE06": 290.57, "PBEsol": 290.45}, "shifts": [{"from": "free Hf(OMe)4's C bonded to 3 H and O", "eV": {"r²SCAN": -1.43, "HSE06": -1.43, "PBEsol": -1.49}, "initial-state_part_in_r²SCAN_eV": -0.12, "final-state_part_in_r²SCAN_eV": -1.31}], "in_r²SCAN": {"bader_charge_without_and_with_the_hole_e": [0.51, -0.58], "species'_gain_of_bader_electrons_with_the_hole": 0.14, "range_of_the_like_atoms'_initial-state_shifts_from_this_one_eV": [-0.16, 0.08], "correction_for_the_hole's_images_already_included_eV": 2.63}}, {"line": "O 1s", "atom": "O4", "which_is": "O in Hf(OMe)4, bonded to C and Hf", "atoms_like_it_with_itself": 3, "bond_lengths_ang": {"C": [1.39], "Hf": [1.98]}, "hydrogen_bonds": ["accepted from N, 2.14 Å from the H"], "height_over_the_clean_face's_outermost_heavy_atom_ang": 0.9, "binding_energy_eV": {"r²SCAN": 535.49, "HSE06": 535.44, "PBEsol": 535.59}, "shifts": [{"from": "free Hf(OMe)4's O bonded to C and Hf", "eV": {"r²SCAN": -1.4, "HSE06": -1.43, "PBEsol": -1.41}, "initial-state_part_in_r²SCAN_eV": -0.34, "final-state_part_in_r²SCAN_eV": -1.06}], "in_r²SCAN": {"bader_charge_without_and_with_the_hole_e": [-1.24, -0.71], "species'_gain_of_bader_electrons_with_the_hole": 0.14, "range_of_the_like_atoms'_initial-state_shifts_from_this_one_eV": [-0.06, 0.12], "correction_for_the_hole's_images_already_included_eV": 2.74}}, {"line": "Si 2p3/2", "atom": "Si5", "which_is": "surface Si bonded to 4 N, and to O of the species", "atoms_like_it_with_itself": 1, "bond_lengths_ang": {"N": [1.76, 1.8, 1.85, 1.88], "species O": [1.83]}, "height_over_the_clean_face's_outermost_heavy_atom_ang": -1.7, "binding_energy_eV": {"r²SCAN": 105.64, "HSE06": 105.69, "PBEsol": 105.48}, "shifts": [{"from": "the substrate's own line", "eV": {"r²SCAN": 0.4, "HSE06": 0.42, "PBEsol": 0.37}, "initial-state_part_in_r²SCAN_eV": 0.44, "final-state_part_in_r²SCAN_eV": -0.04}], "in_r²SCAN": {"bader_charge_without_and_with_the_hole_e": [3.08, 2.93], "correction_for_the_hole's_images_already_included_eV": 2.4}}, {"line": "N 1s", "atom": "N6", "which_is": "surface N bonded to 3 Si, and to Hf of the species", "atoms_like_it_with_itself": 1, "bond_lengths_ang": {"Si": [1.79, 1.83, 1.85], "species Hf": [2.24]}, "height_over_the_clean_face's_outermost_heavy_atom_ang": -1.5, "binding_energy_eV": {"r²SCAN": 401.64, "HSE06": 401.74, "PBEsol": 401.78}, "shifts": [{"from": "the substrate's own line", "eV": {"r²SCAN": 0.62, "HSE06": 0.67, "PBEsol": 0.61}, "initial-state_part_in_r²SCAN_eV": 0.86, "final-state_part_in_r²SCAN_eV": -0.24}], "in_r²SCAN": {"bader_charge_without_and_with_the_hole_e": [-2.21, -1.7], "correction_for_the_hole's_images_already_included_eV": 2.43}}, {"line": "N 1s", "atom": "N7", "which_is": "surface N bonded to 2 H and Si, and to Hf of the species", "atoms_like_it_with_itself": 1, "bond_lengths_ang": {"H": [1.02, 1.02], "Si": [1.77], "species Hf": [2.51]}, "height_over_the_clean_face's_outermost_heavy_atom_ang": 0.1, "binding_energy_eV": {"r²SCAN": 403.41, "HSE06": 403.45, "PBEsol": 403.35}, "shifts": [{"from": "the substrate's own line", "eV": {"r²SCAN": 2.39, "HSE06": 2.38, "PBEsol": 2.19}, "initial-state_part_in_r²SCAN_eV": 1.62, "final-state_part_in_r²SCAN_eV": 0.77}], "in_r²SCAN": {"bader_charge_without_and_with_the_hole_e": [-1.62, -1.42], "correction_for_the_hole's_images_already_included_eV": 2.56}}], "agreement_of_the_functionals": {"shifts_whose_sign_they_agree_on": 7, "shifts_whose_sign_they_disagree_on": 0, "their_mean_span": "0.07 eV, or 6% of the shifts' mean size"}, "clean_face's_top_atoms'_binding_energies_in_r²SCAN_eV": ["N bonded to 2 H and Si, 1.0 Å deep: 402.50", "Si bonded to 4 N, 2.6 Å deep: 105.38", "N bonded to H and 2 Si, 2.2 Å deep: 401.38", "N bonded to 3 Si, 3.2 Å deep: 400.43", "N bonded to 3 Si, 3.0 Å deep: 401.13"], "structure": {"about": "In Å, with z along the outward normal. The atoms with lines are numbered, and the rest of the species and the slab's nearest atoms follow.", "cell_ang": [[10.728, 0.0, 0.0], [0.593, 10.854, 0.0], [0.0, 0.0, 23.0]], "atoms": ["Hf1 0.00 0.00 0.00", "O2 -0.43 -2.03 -0.78", "C3 -0.23 -3.28 -0.14", "O4 0.78 1.80 0.24", "Si5 -1.40 -1.78 -2.31", "N6 -0.62 -0.11 -2.15", "N7 -2.01 1.39 -0.55", "H 0.63 -3.20 0.53", "H -1.11 -3.57 0.44", "H -0.02 -4.05 -0.90", "C 0.64 3.07 0.79", "H -0.40 3.30 1.05", "H 1.24 3.17 1.71", "H 0.99 3.84 0.09", "C 3.01 -0.35 0.70", "O 1.84 -0.78 0.06", "H 2.95 -0.48 1.78", "H 3.21 0.72 0.50", "H 3.88 -0.93 0.35", "C -1.99 -1.04 2.25", "O -0.86 -0.45 1.67", "H -2.52 -0.30 2.87", "H -2.68 -1.42 1.49", "H -1.69 -1.87 2.91", "H -2.01 2.34 -0.20", "H -2.88 0.95 -0.26", "N -2.89 -2.24 -1.50", "Si -1.75 1.28 -2.31", "N -0.57 -3.04 -3.29", "Si 0.79 -0.30 -3.29", "N -2.58 -1.30 -3.68", "H 2.42 2.44 -0.98", "H 1.71 -1.81 -1.85", "H 4.22 -0.33 -1.77", "H -2.91 -2.87 -0.71", "H -0.85 4.72 -0.95", "H 3.05 -2.74 -0.92", "Si -3.72 -2.40 -3.01", "N -0.22 -0.42 -4.66", "N -0.80 2.59 -2.88", "N 1.73 1.12 -3.26", "N 1.68 -1.72 -2.86", "H -3.90 3.52 -1.11", "N 3.15 2.71 -1.63", "N -3.25 1.23 -3.21", "H -2.16 5.62 -1.37", "Si -1.66 -3.91 -4.35", "H 3.91 3.22 -1.22"]}, "run_times": ["the ground state of a slab in VASP, in PBEsol and then r²SCAN and then HSE06, with its answer to a field (126 atoms): 1,075 s on 16 vCPUs (AMD EPYC).", "a core hole of a slab in VASP, in PBEsol and then r²SCAN and then HSE06, 7 runs (126 atoms): 341 to 820 s each on 16 vCPUs (AMD EPYC, Intel Xeon)."]}